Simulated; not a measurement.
{"film": "PtSi", "face": "PtSi(011)", "precursor": "Pt(MeCp)(CH3)3", "co_reactants": ["SiH3N(CH3)2"], "abbreviations": {"MeCpH": "1-methylcyclopentadiene, C6H8", "MeCp": "methylcyclopentadienyl, C6H7"}, "about": "A calculated cycle of thermal atomic layer deposition (ALD), in growth on one face of the film itself, so it says nothing of nucleation on another material. Its values are calculated, and use a measurement only where they say so. The precursor and the process may never have been tried, and volatility wasn't calculated. * marks an adsorbed species, (g) a gas and (s) a solid. Formulas show which atoms are joined, and no multiple bonds.", "caveat": "In rev-vdW-DF2's tests of this slab with Cl, CO and an adatom, a finer k-mesh than the energies' moved an energy of adsorption by up to 0.02 eV (1.4%), and more held layers by 0.11 eV (9.7%), where the percentages are of those energies' mean size.", "series": ["Thermal ALD on PtSi(011) with SiH3N(CH3)2, in which the metal's precursor changes", "Thermal ALD on PtSi(011) from Pt(MeCp)(CH3)3, in which the co-reactant changes", "Thermal ALD from Pt(MeCp)(CH3)3 and SiH3N(CH3)2, in which the film or its face changes"], "conditions": "Pt(MeCp)(CH3)3 at 10 Pa for 2 s, then SiH3N(CH3)2 at 100 Pa for 10 s, each followed by 5 s in vacuum.", "method": {"slab": "The slab was cut from the crystal at rev-vdW-DF2's lattice (a = 5.657, b = 3.626, c = 5.967 Å), and is 8.2 Å thick, with its lowest 50% of atoms held and Si outermost. In rev-vdW-DF2 it had the lowest surface energy of 37 endings of 9 low-index faces that aren't polar, each in its smallest cell, at chemical potentials midway between those of the film's equilibria with its two neighbouring solids.", "dft": "Plane-wave PAW DFT in our DFT code. Each adsorbed fragment and each step was calculated alone on a slab about 11 to 14 Å wide. Learned potentials proposed poses and paths, and rev-vdW-DF2 gave the structures and the adsorbates' harmonic vibrations. r²SCAN+rVV10, optB88-vdW and RPBE are single points on those. optB88-vdW is close kin to rev-vdW-DF2, so their agreement shows little. RPBE has no dispersion, and can leave a molecule unbound on those structures, which acts as a false barrier to its landing, so its kinetics means little for bulky precursors.", "network": "The steps were listed by rule: the loss of each ligand, the scissions of small fragments, chosen transfers of H and of ligands, and the ways to volatile products. A step outside that list may be faster. A metal complex or silane that any of our cycles doses is taken only in the pose in which it lands, even where a step makes it on the face. Some have a form that is lower by 0.2 to about 2 eV, so such a step can be far too slow. A larger ligand breaks down only by the one or two routes that a rough search with the learned potential PET-MAD found easiest, and takes H in one order. That choice matters: for one Ru precursor, adding other cycles' carbon fragments cut the growth 7 to 600 times, and the precursor's own deposition thousands of times.", "rates": "Harmonic transition-state theory, on the adsorbates' own modes less a saddle's lowest, with those under 50 cm⁻¹ raised to that, and ideal gases with their full entropy. There's no tunnelling, and equivalent paths count once. Diffusion and a molecule's landing in its adsorbed state are assumed to have no barrier. An atom joins or leaves a solid, with no barrier, as a bare adatom. On a flat face a lone one usually lies well above the solid, so the last ligand may leave more easily at a real step or island. A metal atom can also do so with one of the face's O, as at a kink, and in a further run with one halogen. Either can give etching, which may or may not be real. Where DFT's layers of a compound film's own elements, or of Al or Zn, gather into islands, atoms also pass straight between those and the solids, which can speed etching as well as growth, though a step's values are a lone adatom's. Other atoms first have to leave theirs.", "simulation": "Our own mean-field rate equations, with 15 sites a nm² and nothing fitted to measurements, ran from the clean face for up to 100 cycles. Residues can go on building up for thousands, so even a growth that isn't marked as still changing may later fall, or stop. By-products never return, one with a metal, Si or B but no C or H leaves no faster than its vapour pressure in that functional allows (where it isn't also a reactant, and the calculated solids and 100 Pa of O2 can make it up; RPBE's is often many powers of ten above the others', and can give false etching), and the face keeps its structure. In a cycle, residues stay on top and block the face, and a solid that their chemical potentials favour is only noted. The precursor was also run by itself, on the steps that all its cycles on this face share, and once more with its metal's carbides, nitrides, oxides and phosphides free to grow and one atomic layer of the film within reach. Any carbon of its own can also become graphite, with no barrier, in a third such run, and in no other. In those three its own O, and its N except on a nitride, are crowded as its other fragments are. No other solid has a surface of its own, so the model can miss the growth of an oxide that ends a real window. The cycles ended sooner only where they repeated exactly, or were very slow to integrate. Any others are marked as still changing if their deposit varied by over 5% plus 0.005 atoms a nm² in the last 30, unless they swing. A swing's mean can depend on the time steps. The metal and each calculated compound of the film's two elements can grow, with no barrier to nucleation or to mixing, though a bare metal atom reaches a compound only through its pure solid, and one atomic layer of the earlier film can react in each cycle, or in the whole of a reactant's run by itself. Many windows rest on that depth. Pt2Si3 is left out, as it's unstable to PtSi and Si at 300 °C in all four functionals. Si or B that nothing takes up stays adsorbed, so its dose limits itself by assumption. Bare foreign adatoms that are under 1e-20 a site name no solid, unless the face also holds islands of them, or bare carbon chains.", "crowding": "A fragment's binding weakens as in DFT's layers of it, or of one with the same two or more atoms other than H, and steeply beyond the densest, which a small cell can make too sharp for a large ligand. Any other, and NH3, is raised by the layer's spreading pressure times its van der Waals footprint, and if it's volatile by at most its binding. Any attraction in DFT's layers is left out, unless single atoms gather into islands. A gas with a calculated vapour pressure counts as volatile above 1e-4 Pa, a sharp switch that can itself start or stop the growth. Only this cycle's own layers lend their curves, so another cycle on this face may crowd the same fragment differently. A molecule that may lie on top of the layer takes almost no room, so one that evaporates slowly can pile up past a layer. A metal complex's saddle is raised as its reactants are, and any other by the mean of its two sides. There are no hydrogen bonds between unlike species, so NH3 and H2O are hindered too much. In 5678 of our rev-vdW-DF2 calculations of a fragment or a saddle in a layer of another, made after this rule was chosen, the mean rise was 0.52 eV, and 0.80 eV by this rule, whose mean error was 0.50 eV (77% of the rises' mean size). 40% of those layers were of O, CO, Cl or F, and 75% on pure metals. A full layer can jam, since a step's products need their whole size in it, which can give a false lack of growth. Growth can be very sensitive to those sizes: making one residue 7% smaller cut one cycle's a hundredfold, and giving fragments that differ only in H their own sizes, in place of one, moved some onsets by over 200 K, in several functionals alike. The model also assumes that H crowds only H, that bare metal atoms crowd only each other, that a co-reactant's own O, N, halogen, Si, B, Al or Zn species crowd only each other (but for O beside a halide or oxide precursor), and that all the rest crowd each other. In DFT's layers those groups do crowd each other. The assumption stands in for a real layer's defects and for reactions on top of it, so the groups' amounts can add up to more than a real face holds. One further run has a single group. Where a layer was calculated in two cells, and its lone fragment binds more strongly in the wider one than in the narrower, that gain is left out, as is any smaller repulsion."}, "checks_against_measurements": ["This model missed our pass mark against published processes (70% of each outcome right, and temperatures within 50 K, better than guessing their median and 75% in order). So did an earlier version, whose cases guided its changes. It ran at its own doses, on flat faces, and is fitted to no case, but wasn't built blind to any. Growth counted, self-limited or not, at any temperature that the paper tried, unless one foreign solid stayed favoured. The figures are rev-vdW-DF2's. Its new cases are too few for a pass. Of 6 processes that grew the metal, it grew it in 3, but all of those are just old cases with one more dose. In 6 that grew an oxide or a nitride, it grew no metal, but nothing else either. For 7 precursors, its temperatures of decomposition were a mean 219 K from the published ones (42% of the absolute temperature; +162 K with its sign), or 120 K (23%; +40 K) if their carbon can become graphite, against 85 K for guessing their median. Many of the published ones are only upper bounds, and one is disputed. On the old cases, which are no test of the changes, it grew the metal in 19 of the 24 that did (RPBE in 4, and rev-vdW-DF2 in 2 if every adsorbate crowds every other), and wrongly in 3 of the 11 that didn't. It was off by 78 K (16%; +58 K) in 18 lowest reported temperatures of growth, against 47 K for guessing, and by 267 K (50%; +255 K) in 8 of decomposition, or 126 K (24%; +37 K) with graphite, against 86 K. Temperatures outside 50 to 650 °C count as those ends, and without graphite 9 of the 15 precursors didn't decompose below 650 °C. Most of the processes that grew the metal burn the ligands of Ru, Rh or Ir, and none confirms the model's growth from a chloride, or of a silicide or an aluminide.", "Against the tabulated enthalpies of 26 whole reactions of 12 precursors (halides, carbonyls and RuO₄), for each molecule of precursor, the mean absolute error was 1.57 eV (47% of the mean size) in rev-vdW-DF2, 1.59 (47%) in r²SCAN+rVV10, 1.94 (57%) in optB88-vdW and 1.76 (52%) in RPBE. Every one was too far uphill in every method, so the methods' spread doesn't show this error. VASP repeated three of them in all but RPBE, and was a further 0.05 to 0.36 eV uphill (2% to 13% of the error). In rev-vdW-DF2, 93 differences between them of over 0.3 eV (5.1 on average) were 15% off, and 95% had the right sign. So rev-vdW-DF2 missed our pass mark (0.5 eV and 15%). For 3 that burn two precursors' ligands, the mean absolute error was 5.53 eV (8.9% of the mean size) in rev-vdW-DF2, 4.46 (7.1%) in r²SCAN+rVV10, 5.67 (9.1%) in optB88-vdW and 4.88 (7.8%) in RPBE. So rev-vdW-DF2 missed our pass mark (the same).", "Against 15 barriers of small molecules on Ru, Rh, Ir and NiAl, derived from measurements (three are those of functionals that match molecular beams, one of them RPBE), the mean absolute error was 0.41 eV (46% of the mean size) in rev-vdW-DF2, 0.50 (55%) in r²SCAN+rVV10, 0.35 (39%) in optB88-vdW and 0.16 (18%) in RPBE. On average rev-vdW-DF2 put the 7 from the gas 0.56 eV (77%) too low, the 5 splittings on the surface 0.29 eV (31%) too low and the 3 recombinations 0.28 eV (22%) too high. In rev-vdW-DF2, 29 differences between them of over 0.2 eV (0.87 on average) were 58% off, and 86% had the right sign. So rev-vdW-DF2 missed our pass mark (0.2 eV and 25%, with differences under 50% off and 85% right in sign). RPBE met it. Trends between faces are barely tested. No measured case had a halogen, a precursor or a large ligand, or was on Mo or a silicide.", "Against 9 binding energies of H, O and small molecules on Ru, Rh and Ir, derived from measurements, the mean absolute error was 0.33 eV (29% of the mean size) in rev-vdW-DF2, 0.49 (43%) in r²SCAN+rVV10, 0.33 (29%) in optB88-vdW and 0.29 (25%) in RPBE. In rev-vdW-DF2, all of them were too strong. RPBE's error is mostly that of NH₃ and two alkanes, which it binds too weakly or not at all. In rev-vdW-DF2, 7 differences between them of over 0.2 eV (0.61 on average) were 25% off, and 100% had the right sign. So rev-vdW-DF2 missed our pass mark (0.2 eV and 25%, with differences under 50% off and 85% right in sign). Trends between faces are barely tested. No measured case had a halogen, a precursor or a large ligand, or was on Mo or a compound."], "this_network": {"fragments": 93, "steps": {"with a saddle": 139, "with no saddle on their lowest proposed path": 2, "with an estimated top": 2}, "layers": 16}, "how_steps_are_given": "Each functional's list is the reaction energy and the barrier (electronic, in eV), and log10 of the rate constant per second at 200, 300 and 400 °C. All are for the bare face, and count from reactants that lie apart, so crowding changes them. A rate is the constant times each reactant's coverage, and a landing's is for one site at its dose's pressure. The bonds and the prefactor are rev-vdW-DF2's, and the prefactor goes with the electronic barrier at 300 °C. The lists of fastest steps rank only scissions, chosen transfers and desorption, and not additions or most other reverse steps, which may be faster.", "cycle": {"simulation": "rev-vdW-DF2's at 400 °C", "outcome": "no growth of PtSi, with solid C favoured", "route": "A closed route for one unit of film, which doesn't run at any useful rate. It's pieced together from the commonest steps in any of that simulation's cycles, with a preference for taking up a co-reactant and for ordinary by-products.", "net": {"reaction": "Pt(MeCp)(CH3)3(g) + SiH3N(CH3)2(g) → PtSi(s) + cyclo[C(CH2)CHCHCHCH](g) + CH3NCH2(g) + 3/2 C2H4(g) + 4 H2(g)", "electronic energy, and free energy at 200, 300 and 400 °C with each gas at 1 bar, in eV": {"rev-vdW-DF2": [1.57, -2.44, -3.12, -3.81], "r²SCAN+rVV10": [2.06, -1.95, -2.63, -3.32], "optB88-vdW": [1.61, -2.39, -3.07, -3.76], "RPBE": [1.23, -2.77, -3.45, -4.14]}, "agreement": "The functionals agree on the sign at 300 °C, where they differ by up to 0.82 eV, or 27% of its mean size.", "by_other_methods": {"about": "Enthalpy at 298 K, partly from measurement. The gases and the solid's free atoms are in each method, in Gaussians, with rev-vdW-DF2's vibrations. The atoms condense by their elements' measured enthalpies of sublimation (CRC Handbook, 2000), and a compound forms from its elements in rev-vdW-DF2. It has no spin–orbit coupling, whose lowering of a heavy atom would put deposition further downhill. No rate or simulation uses it. Against the tabulated enthalpies of 12 reductions of gaseous halides and oxides by H₂, the mean absolute error was 0.46 eV (20% of the mean size) in ωB97M-V, 0.55 (23%) in ωB97M(2) and 0.35 (15%) in CCSD(T). So ωB97M-V missed our pass mark (0.5 eV and 15%). On the 26 reactions by which the slabs' methods were checked, the mean absolute error was 0.72 eV (21% of the mean size) in ωB97M-V, 0.85 (25%) in ωB97M(2) and 0.32 (9.4%) in CCSD(T). On the 3 that burn ligands, the mean absolute error was 1.68 eV (2.7% of the mean size) in ωB97M-V, 1.68 (2.7%) in ωB97M(2) and 0.32 (2.1%) in CCSD(T) (on the 1 that gave a value). No scored case had Rh or Ir.", "enthalpy_at_25_°C_eV": {"CCSD(T)": 0.88, "ωB97M-V": 0.82, "ωB97M(2)": 1.35}}}, "doses": [{"dose": "Pt(MeCp)(CH3)3", "sum": "Pt(MeCp)(CH3)3(g) + Si* → PtSi(s) + cyclo[C(CH2)CHCHCHCH](g) + 3/2 C2H4(g) + 2 H2(g)", "steps": [{"step": "Pt(MeCp)(CH3)3(g) → Pt(MeCp)(CH3)3*", "rev-vdW-DF2": [-1.02, 0.0, 3.7, 3.6, 3.6], "r²SCAN+rVV10": [-1.26, 0.0, 3.7, 3.6, 3.6], "optB88-vdW": [-1.12, 0.0, 3.7, 3.6, 3.6], "RPBE": [0.07, 0.07, -3.0, -2.7, -2.4]}, {"step": "Pt(MeCp)(CH3)3* → Pt(MeCp)(CH3)2* + CH3*", "rev-vdW-DF2": [-2.87, 0.6, 6.9, 7.9, 8.7], "r²SCAN+rVV10": [-3.25, 6.4, 7.6, 8.4], "optB88-vdW": [-2.82, 7.5, 8.4, 9.1], "RPBE": [-2.16, 0.7, 5.8, 7.1, 7.9], "bonds_at_the_saddle": "Pt–C 2.33 Å", "log10_prefactor": 13.2}, {"step": "Pt(MeCp)(CH3)2* → Pt(CH3)2* + (MeCp)*", "rev-vdW-DF2": [-0.61, 0.31, 10.0, 10.5, 10.9], "r²SCAN+rVV10": [-0.74, 0.35, 9.6, 10.2, 10.6], "optB88-vdW": [-0.54, 0.33, 9.8, 10.4, 10.8], "RPBE": [-1.12, 0.32, 9.8, 10.4, 10.8], "bonds_at_the_saddle": "Pt–C 2.76 Å", "log10_prefactor": 13.3}, {"step": "(MeCp)* → cyclo[C(CH2)CHCHCHCH]* + H*", "rev-vdW-DF2": [-0.71, 0.9, 4.9, 6.5, 7.5], "r²SCAN+rVV10": [-0.91, 0.95, 4.4, 6.0, 7.2], "optB88-vdW": [-0.75, 0.8, 6.0, 7.3, 8.3], "RPBE": [-0.6, 0.88, 5.1, 6.6, 7.6], "bonds_at_the_saddle": "C–H 1.79 Å", "log10_prefactor": 14.3}, {"step": "cyclo[C(CH2)CHCHCHCH]* → cyclo[C(CH2)CHCHCHCH](g)", "rev-vdW-DF2": [2.81, 2.81, -10.8, -5.7, -2.2], "r²SCAN+rVV10": [3.29, 3.29, -15.8, -9.9, -5.7], "optB88-vdW": [2.76, 2.76, -10.3, -5.3, -1.8], "RPBE": [1.64, 1.64, 1.7, 4.6, 6.6], "log10_prefactor": 19.0}, {"step": "Pt(CH3)2* → Pt(CH3)* + CH3*", "rev-vdW-DF2": [-0.85, 0.0, 12.8, 12.8, 12.8], "r²SCAN+rVV10": [-0.98, 0.0, 13.0, 13.1, 13.1], "optB88-vdW": [-0.86, 0.0, 13.0, 13.1, 13.0], "RPBE": [-0.94, 0.0, 13.0, 13.0, 13.0], "bonds_at_the_saddle": "Pt–C 3.02 Å", "log10_prefactor": 12.8}, {"step": "Pt(CH3)* → Pt* + CH3*", "rev-vdW-DF2": [-0.53, 0.36, 8.0, 8.7, 9.1], "r²SCAN+rVV10": [-0.62, 0.33, 8.4, 9.0, 9.4], "optB88-vdW": [-0.53, 0.32, 8.4, 9.0, 9.4], "RPBE": [-0.22, 0.46, 7.0, 7.8, 8.4], "bonds_at_the_saddle": "Pt–C 2.85 Å", "log10_prefactor": 11.8}, {"step": "CH3* → CH2* + H*", "times": "3", "rev-vdW-DF2": [0.87, 1.88, -6.5, -3.2, -0.9], "r²SCAN+rVV10": [0.83, 2.0, -7.8, -4.3, -1.8], "optB88-vdW": [0.9, 1.95, -7.2, -3.8, -1.4], "RPBE": [1.0, 2.07, -8.6, -4.9, -2.3], "bonds_at_the_saddle": "C–H 1.79 Å", "log10_prefactor": 13.3}, {"step": "2 CH2* → C2H4*", "times": "3/2", "rev-vdW-DF2": [-1.33, 0.98, 4.3, 6.1, 7.3], "r²SCAN+rVV10": [-1.36, 1.03, 3.7, 5.6, 6.9], "optB88-vdW": [-1.36, 0.9, 5.1, 6.7, 7.9], "RPBE": [-1.52, 0.82, 5.9, 7.4, 8.4], "bonds_at_the_saddle": "C–C 2.93 Å", "log10_prefactor": 14.6}, {"step": "C2H4* → C2H4(g)", "times": "3/2", "rev-vdW-DF2": [1.8, 1.8, -1.3, 1.9, 4.1], "r²SCAN+rVV10": [2.14, 2.14, -4.9, -1.1, 1.6], "optB88-vdW": [1.76, 1.76, -0.9, 2.2, 4.4], "RPBE": [1.32, 1.32, 3.8, 6.1, 7.7], "log10_prefactor": 17.7}, {"step": "2 H* → H2*", "times": "2", "rev-vdW-DF2": [1.23, 1.66, -3.5, -0.6, 1.4], "r²SCAN+rVV10": [1.59, 1.9, -6.1, -2.7, -0.3], "optB88-vdW": [1.2, 1.7, -4.0, -1.0, 1.1], "RPBE": [1.2, 1.7, -3.9, -0.9, 1.2], "bonds_at_the_saddle": "H–H 0.98 Å", "log10_prefactor": 14.0}, {"step": "H2* → H2(g)", "times": "2", "rev-vdW-DF2": [0.05, 0.05, 11.8, 11.7, 11.6], "r²SCAN+rVV10": [0.05, 0.05, 11.8, 11.8, 11.7], "optB88-vdW": [0.07, 0.07, 11.6, 11.5, 11.5], "RPBE": [-0.01, 0.0, 12.4, 12.3, 12.1], "log10_prefactor": 12.2}, {"step": "Pt* → Pt(s)", "reaction_energy_eV": {"rev-vdW-DF2": -0.51, "r²SCAN+rVV10": -0.51, "optB88-vdW": -0.49, "RPBE": -0.42}}, {"step": "Pt(s) + Si* → PtSi(s)", "reaction_energy_eV": {"rev-vdW-DF2": -1.54, "r²SCAN+rVV10": -1.6, "optB88-vdW": -1.52, "RPBE": -1.53}}]}, {"dose": "SiH3N(CH3)2", "sum": "SiH3N(CH3)2(g) → CH3NCH2(g) + 2 H2(g) + Si*", "steps": [{"step": "SiH3N(CH3)2(g) → SiH3N(CH3)2*", "rev-vdW-DF2": [-1.39, 0.0, 5.0, 4.9, 4.9], "r²SCAN+rVV10": [-1.63, 0.0, 5.0, 4.9, 4.9], "optB88-vdW": [-1.43, 0.0, 5.0, 4.9, 4.9], "RPBE": [-0.31, 0.0, 2.2, 1.9, 1.7]}, {"step": "SiH3N(CH3)2* → SiH2N(CH3)2* + H*", "note": "Its top is the highest of several saddles.", "rev-vdW-DF2": [-1.08, 0.34, 8.7, 9.3, 9.7], "r²SCAN+rVV10": [-1.25, 0.34, 8.7, 9.3, 9.7], "optB88-vdW": [-1.0, 0.42, 7.8, 8.5, 9.1], "RPBE": [-1.04, 0.47, 7.3, 8.1, 8.7], "bonds_at_the_saddle": "Si–H 1.60 Å", "log10_prefactor": 12.3}, {"step": "SiH2N(CH3)2* → N(CH3)2* + SiH2*", "rev-vdW-DF2": [0.15, 0.54, 8.1, 9.0, 9.7], "r²SCAN+rVV10": [0.06, 0.63, 7.1, 8.2, 9.0], "optB88-vdW": [0.14, 7.9, 8.9, 9.6], "RPBE": [-0.07, 0.54, 8.1, 9.0, 9.7], "bonds_at_the_saddle": "N–Si 2.56 Å", "log10_prefactor": 13.8}, {"step": "N(CH3)2* → CH3NCH2* + H*", "rev-vdW-DF2": [0.02, 0.76, 5.2, 6.4, 7.3], "r²SCAN+rVV10": [-0.12, 0.76, 5.3, 6.5, 7.3], "optB88-vdW": [0.04, 0.81, 4.8, 6.0, 6.9], "RPBE": [0.0, 0.86, 4.2, 5.5, 6.5], "bonds_at_the_saddle": "C–H 1.67 Å", "log10_prefactor": 13.1}, {"step": "CH3NCH2* → CH3NCH2(g)", "rev-vdW-DF2": [1.97, 1.97, -2.6, 0.8, 3.3], "r²SCAN+rVV10": [2.29, 2.29, -6.1, -2.0, 0.8], "optB88-vdW": [1.97, 1.97, -2.7, 0.8, 3.2], "RPBE": [1.31, 1.31, 4.3, 6.6, 8.1], "log10_prefactor": 18.1}, {"step": "SiH2* → SiH* + H*", "rev-vdW-DF2": [-0.39, 0.61, 7.3, 8.3, 9.0], "r²SCAN+rVV10": [-0.42, 6.9, 8.0, 8.7], "optB88-vdW": [-0.35, 0.68, 6.6, 7.7, 8.5], "RPBE": [-0.4, 0.62, 7.3, 8.3, 9.0], "bonds_at_the_saddle": "Si–H 1.89 Å", "log10_prefactor": 13.7}, {"step": "SiH* → Si* + H*", "rev-vdW-DF2": [-0.32, 0.44, 9.1, 9.8, 10.3], "r²SCAN+rVV10": [-0.53, 0.49, 8.6, 9.4, 9.9], "optB88-vdW": [-0.29, 0.46, 8.8, 9.6, 10.1], "RPBE": [-0.44, 0.46, 8.8, 9.6, 10.1], "bonds_at_the_saddle": "Si–H 1.93 Å", "log10_prefactor": 13.6}, {"step": "2 H* → H2*", "times": "2", "values": "as above"}, {"step": "H2* → H2(g)", "times": "2", "values": "as above"}]}]}, "competing_reactions": {"fastest_steps_of_each_reactant_and_ligand": {"Pt(MeCp)(CH3)3*": [{"step": "Pt(MeCp)(CH3)3* → Pt(MeCp)(CH3)3(g)", "rev-vdW-DF2": [1.02, 1.02, 8.1, 9.8, 11.0], "r²SCAN+rVV10": [1.26, 1.26, 5.5, 7.7, 9.2], "optB88-vdW": [1.12, 1.12, 7.0, 8.9, 10.2], "RPBE": [-0.07, 0.0, 13.0, 13.1, 13.1], "log10_prefactor": 18.7}, {"step": "Pt(MeCp)(CH3)3* → Pt(MeCp)(CH3)2* + CH3*", "values": "as above"}, {"step": "Pt(MeCp)(CH3)3* → Pt(cyclo[C(CH2)CHCHCHCH])(CH3)3* + H*", "rev-vdW-DF2": [-0.86, 0.85, 5.3, 6.6, 7.5], "r²SCAN+rVV10": [-1.14, 0.82, 5.6, 6.8, 7.7], "optB88-vdW": [-0.8, 0.86, 5.2, 6.5, 7.5], "RPBE": [-0.75, 0.85, 5.3, 6.6, 7.5], "bonds_at_the_saddle": "C–H 1.60 Å", "log10_prefactor": 14.1}], "SiH3N(CH3)2*": [{"step": "SiH3N(CH3)2* → SiH2N(CH3)2* + H*", "values": "as above"}, {"step": "SiH3N(CH3)2* → N(CH3)2* + SiH3*", "rev-vdW-DF2": [-0.66, 0.46, 8.1, 8.9, 9.5], "r²SCAN+rVV10": [-0.78, 0.49, 7.8, 8.6, 9.2], "optB88-vdW": [-0.66, 0.52, 7.5, 8.4, 9.0], "RPBE": [-1.0, 0.53, 7.4, 8.3, 9.0], "bonds_at_the_saddle": "N–Si 2.02 Å", "log10_prefactor": 12.9}, {"step": "SiH3N(CH3)2* → SiH3N(CH3)2(g)", "rev-vdW-DF2": [1.39, 1.39, 4.3, 6.6, 8.2], "r²SCAN+rVV10": [1.63, 1.63, 1.7, 4.5, 6.4], "optB88-vdW": [1.43, 1.43, 3.8, 6.3, 7.9], "RPBE": [0.31, 0.31, 13.0, 13.1, 13.1], "log10_prefactor": 18.8}], "CH3*": [{"step": "CH3* → CH2* + H*", "values": "as above"}, {"step": "CH3* → CH3(g)", "rev-vdW-DF2": [3.03, 3.03, -14.7, -9.3, -5.6], "r²SCAN+rVV10": [3.08, 3.08, -15.2, -9.8, -6.0], "optB88-vdW": [2.99, 2.99, -14.3, -9.0, -5.3], "RPBE": [2.65, 2.65, -10.7, -6.0, -2.8], "log10_prefactor": 17.3}], "(MeCp)*": [{"step": "(MeCp)* → cyclo[C(CH2)CHCHCHCH]* + H*", "values": "as above"}]}, "the_precursor_alone": {"about": "One dose and purge of the precursor on the clean face at 400 °C, in rev-vdW-DF2's simulation.", "gases_given_off_less_taken_up_per_nm2": {"H2(g)": 1.8, "Pt(MeCp)(CH3)3(g)": -1.1, "C2H4(g)": 0.32, "cyclo[C(CH2)CHCHCHCH](g)": 0.027}, "left_on_each_nm2": {"CH3*": 2.5, "cyclo[C(CH)CCHCHCH]*": 1.0, "H*": 0.15}, "one_of_its_routes": "5 PtSi(s) + Pt(MeCp)(CH3)3(g) → Pt6Si5(s) + cyclo[C(CH)CCHCHCH]* + 3/2 H2(g) + 3 CH3*", "steps": [{"step": "Pt(MeCp)(CH3)3(g) → Pt(MeCp)(CH3)3*", "values": "as above"}, {"step": "Pt(MeCp)(CH3)3* → Pt(MeCp)(CH3)2* + CH3*", "values": "as above"}, {"step": "Pt(MeCp)(CH3)2* → Pt(CH3)2* + (MeCp)*", "values": "as above"}, {"step": "(MeCp)* → cyclo[C(CH2)CHCHCHCH]* + H*", "values": "as above"}, {"step": "cyclo[C(CH2)CHCHCHCH]* → cyclo[C(CH2)CCHCHCH]* + H*", "note": "Its top isn't a converged saddle, but is held where a learned potential's was.", "rev-vdW-DF2": [0.45, 1.58, -1.6, 1.1, 3.0], "r²SCAN+rVV10": [0.41, 1.71, -2.9, 0.0, 2.0], "optB88-vdW": [0.43, 1.59, -1.7, 1.0, 2.9], "RPBE": [0.33, 1.34, 1.0, 3.2, 4.8], "log10_prefactor": 15.0}, {"step": "cyclo[C(CH2)CCHCHCH]* → cyclo[C(CH)CCHCHCH]* + H*", "rev-vdW-DF2": [-0.11, 1.32, 0.6, 2.8, 4.4], "r²SCAN+rVV10": [-0.25, 1.38, -0.1, 2.3, 3.9], "optB88-vdW": [-0.16, 1.34, 0.3, 2.6, 4.2], "RPBE": [-0.44, 1.12, 2.7, 4.5, 5.8], "bonds_at_the_saddle": "C–H 1.53 Å", "log10_prefactor": 14.4}, {"step": "Pt(CH3)2* → Pt(CH3)* + CH3*", "values": "as above"}, {"step": "Pt(CH3)* → Pt* + CH3*", "values": "as above"}, {"step": "2 H* → H2*", "times": "3/2", "values": "as above"}, {"step": "H2* → H2(g)", "times": "3/2", "values": "as above"}, {"step": "Pt* → Pt(s)", "values": "as above"}, {"step": "6 PtSi(s) → Pt6Si5(s) + Si*", "reaction_energy_eV": {"rev-vdW-DF2": 0.8, "r²SCAN+rVV10": 0.7, "optB88-vdW": 0.73, "RPBE": 0.7}}, {"step": "Pt(s) + Si* → PtSi(s)", "values": "as above"}]}, "by_thermodynamics": {"about": "Each reactant's most favourable overall reaction by itself or with the film, whatever its rate, among the calculated solids and this network's gases, by rev-vdW-DF2's free energy at 300 °C.", "Pt(MeCp)(CH3)3": {"reaction": "PtSi(s) + Pt(MeCp)(CH3)3(g) → Pt2Si(s) + 5 C(s) + 4 CH4(g)", "electronic energy, and free energy at 200, 300 and 400 °C with each gas at 1 bar, in eV": {"rev-vdW-DF2": [-5.59, -7.23, -7.54, -7.83], "r²SCAN+rVV10": [-5.88, -7.52, -7.82, -8.11], "optB88-vdW": [-5.68, -7.32, -7.62, -7.92], "RPBE": [-5.17, -6.81, -7.12, -7.41]}, "agreement": "The functionals agree on the sign at 300 °C, where they differ by up to 0.70 eV, or 9% of its mean size."}, "SiH3N(CH3)2": {"reaction": "SiH3N(CH3)2(g) → 1/4 Si3N4(s) + 1/4 SiC(s) + H2(g) + 7/4 CH4(g)", "electronic energy, and free energy at 200, 300 and 400 °C with each gas at 1 bar, in eV": {"rev-vdW-DF2": [-2.97, -3.84, -4.0, -4.16], "r²SCAN+rVV10": [-3.24, -4.11, -4.27, -4.43], "optB88-vdW": [-3.0, -3.87, -4.04, -4.19], "RPBE": [-2.63, -3.5, -3.66, -3.82]}, "agreement": "The functionals agree on the sign at 300 °C, where they differ by up to 0.61 eV, or 15% of its mean size."}}, "decomposition_in_the_gas": {"method": "Single points in Gaussian bases in our DFT code, on PBE0-D3(BJ) structures, for the single steps that a search with the learned potential OrbMol-v2 found likeliest. Saddles have transition-state theory's rates, and bonds that break without one a ceiling, from rejoining at every collision. The rates are for 10 Pa of the vapour in 100 Pa of N2, and are forward ones alone, so less is lost where the products rejoin. Surfaces, chains and routes of several steps aren't counted, and can be far faster. Against 5 measured rates of silanes' and aluminium alkyls' eliminations at high pressure, the rates were off by a mean factor of 18.1 in ωB97M-V, 19.8 in PBE0-D3(BJ) and 86.0 in r²SCAN-D4. As free-energy barriers, in ωB97M-V, 8 differences between them of over 0.2 eV (0.68 on average) were 29% off, and 100% had the right sign. So ωB97M-V missed our pass mark (tenfold, with differences under 50% off and 85% right in sign). No transition metal's rate was checked, nor the slowing at low pressure. These rates aren't in the simulation.", "Pt(MeCp)(CH3)3": {"fastest_at_400_°C": "Pt(MeCp)(CH3)3 → Pt(MeCp)(CH3)2 + CH3", "doubts": ["The total lacks Pt(MeCp)(CH3)3 → Pt(MeCp)(CH2)(CH3) + CH4, which has no rate but may be faster."], "log10 of a ceiling on the calculated channels' forward rate per second at 200, 300 and 400 °C": {"ωB97M-V": [-5.0, -0.8, 2.1], "PBE0-D3(BJ)": [-4.4, -0.4, 2.5], "r²SCAN-D4": [-3.2, 0.7, 3.4], "ωB97M(2)": [-6.5, -2.1, 1.0], "CCSD(T)": [-6.0, -1.7, 1.4]}}, "SiH3N(CH3)2": {"fastest_at_400_°C": "SiH3N(CH3)2 → SiHN(CH3)2 + H2", "log10 of the calculated channels' forward rate per second at 200, 300 and 400 °C": {"ωB97M-V": [-14.8, -9.8, -6.3], "PBE0-D3(BJ)": [-13.4, -8.7, -5.3], "r²SCAN-D4": [-12.9, -8.3, -4.9], "ωB97M(2)": [-15.8, -10.6, -7.0], "CCSD(T)": [-15.0, -10.0, -6.5]}}}}, "simulated_growth": {"about": "Simulated every 25 °C. Growth is the metal's atoms a nm² in the last cycle, and counts from 0.15. It's unlimited, as in chemical vapour deposition, if it's over 30 or if a dose of the precursor by itself still deposits over a quarter as much after 200 to 1,900 s of it, on the shared steps, which lack any traps or routes that this cycle's add. That deposit may then still be changing, by tenfold or more. What one reactant deposits otherwise is named at about that share, and etching is a net loss of the metal. Such rates assume an endless supply of gas. Self-limited growth needn't be saturated, since the cycle may clear the residues that stop a reactant by itself. A window is where growth is self-limited, the metal's share of the deposit is within 9 at.% of the film's, the precursor doesn't go on depositing with its residues, and no foreign solid is named. One is named only if it's favoured at the end of every dose (in unlimited growth, of the precursor's), among the elements and the incomplete set of compounds, nearly all binary, that were calculated. The face also has to hold over one atom a nm² of each of its foreign elements, even if only in whole ligands, so a solid may be favoured within a window too. Of several, the one that gains most for each of its atoms is named, though another may be more stable. All four functionals put every checked deposition from a halide, a carbonyl or RuO4 too far uphill, by about half of its enthalpy's mean size, so a lack of growth, or etching, may be false even where they agree.", "doubt": "Any metal from the precursor by itself grows at this compound face's rates, though it would soon cover the face, so such growth may be false. The precursor's carbon has no sink in the model's main runs, so any that stays shuts the face, and limits the growth by assumption. A lack of deposition by the precursor alone, or a window's upper end, is therefore no sign that it's stable. In the other limit, if its carbon can also become graphite with no barrier, which may be too easy, the precursor alone still stops up to 650 °C in rev-vdW-DF2. Other residues, or fragments that don't reach bare C, can still shut the face, so that is no sign of stability either. Near or below the simulated amounts of Si*, DFT's layers rebuild the face or react, so their saturation is unsure, and a real face may go on reacting.", "rev-vdW-DF2": {"outcomes": {"50 to 175 °C": "no growth of PtSi", "200 °C": "no growth of PtSi, with solid SiC favoured", "225 to 650 °C": "no growth of PtSi, with solid C favoured"}, "°C": [100, 150, 200, 250, 300, 350, 400], "Pt in a cycle": [0, 0, 0, 0, 0, 0.011, 0.0073], "Si in a cycle": [0, 0, 0, 0, 0, 0.011, 0.0072], "Pt from the precursor alone, with no sink for its carbon": [0, 0, 0, 0, 0, 0.014], "Pt from the precursor alone, if its residues can form solids, and its carbon graphite, with no barrier": [0, 0, 0, 0, 0, 0.014], "still_changing_in_the_last_cycle": "350 °C", "C left in broken ligands by its first dose": [6.1, 6.1, 6.1, 6.1, 6.0, 5.9, 6.2], "at_400_°C_where_the_cycles_give_no_growth": {"left_on_each_nm2": {"cyclo[C(CH)CCHCHCH]*": 2.1}, "most_limiting_step": "Pt(MeCp)(CH3)3* → Pt(MeCp)(CH3)2* + CH3*, in the dose and purge of Pt(MeCp)(CH3)3. Its barrier on the bare face is 0.60 eV. Made ten times faster both ways, it raises the growth a few cycles later from 0.0073 to 0.037, the most of 29 tried that pile up no residue. Over the last 20 of 200 more cycles the mean growth is 0.064 with that haste, and 0.0072 without."}}, "r²SCAN+rVV10": {"outcomes": {"50 to 200 °C": "no growth of PtSi", "225 to 375 °C": "no growth of PtSi, with solid SiC favoured", "400 to 650 °C": "no growth of PtSi, with solid C favoured"}, "°C": [100, 150, 200, 250, 300, 350, 400], "Pt in a cycle": [0, 0, 0, 0, 0, 0.0073, 0], "Si in a cycle": [0, 0, 0, 0, 0, 0.0073, 0], "Pt from the precursor alone, with no sink for its carbon": [0, 0, 0, 0, 0, 0, 0.011], "Pt from the precursor alone, if its residues can form solids, and its carbon graphite, with no barrier": [0, 0, 0, 0, 0, 0, 0.011], "still_changing_in_the_last_cycle": "375 to 400 °C", "C left in broken ligands by its first dose": [6.1, 6.1, 6.1, 6.1, 6.1, 6.1, 6.2], "at_400_°C_where_the_cycles_give_no_growth": {"left_on_each_nm2": {"cyclo[C(CH)CCHCHCH]*": 2.4, "cyclo[C(CH)CCCHCH]*": 0.12, "H*": 0.12}, "most_limiting_step": "Pt(MeCp)(CH3)3* → Pt(MeCp)(CH3)2* + CH3*, in the dose and purge of Pt(MeCp)(CH3)3. Its barrier on the bare face is 0.65 eV. Made ten times faster both ways, it raises the growth a few cycles later from 0.0018 to 0.006, the most of 26 tried that pile up no residue. Over the last 20 of 200 more cycles the mean growth is 0.0074 with that haste, and 0.0017 without."}}, "optB88-vdW": {"outcomes": {"50 to 175 °C": "no growth of PtSi", "200 to 225 °C": "no growth of PtSi, with solid SiC favoured", "250 to 300 °C": "no growth of PtSi, with solid C favoured", "325 to 375 °C": "no growth of PtSi, with solid SiC favoured"}, "°C": [100, 150, 200, 250, 300, 350, 400], "Pt in a cycle": [0, 0, 0, 0, 0, 0.025], "Si in a cycle": [0, 0, 0, 0, 0, 0.025], "Pt from the precursor alone, with no sink for its carbon": [0, 0, 0, 0, 0], "Pt from the precursor alone, if its residues can form solids, and its carbon graphite, with no barrier": [0, 0, 0, 0, 0], "earlier_cycles_that_did_grow_where_the_last_doesn't,_if_ten_or_more": {"400 °C": 14}, "C left in broken ligands by its first dose": [6.1, 6.1, 6.1, 6.0, 5.8], "at_400_°C_where_the_cycles_give_no_growth": {"most_limiting_step": "Pt(MeCp)(CH3)3* → Pt(MeCp)(CH3)2* + CH3*, in the dose and purge of Pt(MeCp)(CH3)3. Its barrier on the bare face is 0.55 eV. Made ten times faster both ways, it raises the growth a few cycles later from 0.067 to 0.26, the most of 21 tried that pile up no residue. Over the last 20 of 200 more cycles the mean growth is 0.39 with that haste, and 0.067 without."}}, "RPBE": {"outcomes": {"50 to 650 °C": "no growth of PtSi"}, "°C": [100, 150, 200, 250, 300, 350, 400], "Pt in a cycle": [0, 0, 0, 0, 0, 0, 0], "Si in a cycle": [0, 0, 0, 0, 0, 0, 0], "Pt from the precursor alone, with no sink for its carbon": [0, 0, 0, 0, 0, 0, 0], "Pt from the precursor alone, if its residues can form solids, and its carbon graphite, with no barrier": [0, 0, 0, 0, 0, 0, 0], "C left in broken ligands by its first dose": [0, 0, 0, 0, 0, 0, 0], "at_400_°C_where_the_cycles_give_no_growth": {"left_on_each_nm2": {"Si*": 10}, "most_limiting_step": "Pt(MeCp)(CH3)3* → Pt(MeCp)(CH3)2* + CH3*, in the dose and purge of Pt(MeCp)(CH3)3. Its barrier on the bare face is 0.70 eV. Made ten times faster both ways, it raises the growth a few cycles later from 1.1e-06 to 8.2e-06, the most of 19 tried that pile up no residue. Over the last 20 of 200 more cycles the mean growth is 8.2e-06 with that haste, and 1.1e-06 without."}}, "rev-vdW-DF2, if every adsorbate crowds every other": {"50 to 250 °C": "no growth of PtSi", "275 to 300 °C": "no growth of PtSi, with solid SiC favoured", "325 to 650 °C": "no growth of PtSi"}}, "one_simulated_cycle": {"about": "Cycle 100 of rev-vdW-DF2's simulation at 400 °C, on each nm². Only the largest amounts are given.", "doses": [{"dose": "Pt(MeCp)(CH3)3", "gases_given_off_less_taken_up": {"H2(g)": 0.01, "C2H4(g)": 0.0074, "Pt(MeCp)(CH3)3(g)": -0.0073, "cyclo[C(CH2)CHCHCHCH](g)": 0.0069}, "left_after_its_purge": {"Si*": 16, "cyclo[C(CH)CCHCHCH]*": 2.1, "cyclo[C(CH)CCCHCH]*": 0.45}, "change_in_solids": {}}, {"dose": "SiH3N(CH3)2", "gases_given_off_less_taken_up": {"H2(g)": 0.021, "SiH3N(CH3)2(g)": -0.0072, "CH3NCH2(g)": 0.0057}, "left_after_its_purge": {"Si*": 16, "cyclo[C(CH)CCHCHCH]*": 2.1, "cyclo[C(CH)CCCHCH]*": 0.45}, "change_in_solids": {}}]}, "simulated_window_up_to_400_°C": {"rev-vdW-DF2": "none", "r²SCAN+rVV10": "none", "optB88-vdW": "none", "RPBE": "none", "agreement": "No functional has one.", "rev-vdW-DF2, if every adsorbate crowds every other": "none"}}